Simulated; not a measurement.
{"formula": "LaOS", "space_group": "Cmce", "property": "elastic stiffness", "method": {"name": "r²SCAN, from the stresses under strains of about 1% with the atoms relaxed, at 0 K", "program": "dft", "known_error": "In our tests of r²SCAN on semiconductors and insulators without moments, the bulk modulus was typically 6% from the measured one (167 crystals), and the shear modulus 4%, mostly too high (57)."}, "notes": ["The constants are the independent ones, in Voigt's notation, with x along a and y in the plane of a and b.", "The first three moduli are a polycrystal's, as Hill's means of Reuss's and Voigt's bounds, and they give the sound speeds and the Debye temperature. The hydrostatic bulk modulus is a single crystal's, in the limit of zero pressure. The minimum conductivity is Cahill's estimate of what vibrations alone would carry in the same solid fully disordered, at high temperature, and isn't the crystal's.", "An elastically stable crystal can still have unstable vibrations.", "The remaining notes are on the crystal's structure and ground state.", "The gap in r²SCAN is typically 20 to 30% too narrow, by our tests."], "structure": {"cell": {"a": 13.269, "b": 5.95, "c": 5.945}, "sites": [["La", "8d", 0.1612, 0, 0], ["O", "8e", 0.25, 0.2442, 0.25], ["S", "8f", 0, 0.1247, 0.625]], "relaxed_in": "r²SCAN", "starting_structure": "a measured one from the Crystallography Open Database"}, "values": {"bulk_modulus_GPa": 93.1, "shear_modulus_GPa": 42.6, "young_modulus_GPa": 111, "poisson_ratio": 0.3, "elastically_stable": true, "elastic_constants_GPa": {"C11": 141, "C12": 57.5, "C13": 57.4, "C22": 169, "C23": 66.6, "C33": 170, "C44": 64.6, "C55": 30.0, "C66": 29.5}, "density_g_per_cm3": 5.29, "hydrostatic_bulk_modulus_GPa": 92.5, "bulk_modulus_bounds_GPa": [92.5, 93.6], "shear_modulus_bounds_GPa": [40.6, 44.7], "universal_anisotropy_index": 0.52, "bulk_over_shear_modulus": 2.18, "young_moduli_along_x_y_z_GPa": [113, 133, 133], "linear_compressibilities_along_x_y_z_per_TPa": [4.52, 3.15, 3.13], "longitudinal_sound_speed_km_per_s": 5.32, "transverse_sound_speed_km_per_s": 2.84, "mean_sound_speed_km_per_s": 3.17, "debye_temperature_K": 350, "minimum_lattice_thermal_conductivity_W_per_m_K": 0.84}, "ground_state": {"method": "r²SCAN", "program": "dft", "energy_above_hull_meV_per_atom": 0, "magnetic_order": "none"}, "run_times": {"this_property": ["r²SCAN relaxation in a fixed cell for the elastic constants, 6 runs (12 atoms, 96 k-points): from 17 s (5 steps) to 40 s (6 steps) on 16 vCPUs (AMD EPYC), summing to 2.8 min."]}}